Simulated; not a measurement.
{"formula": "SrRu2P2", "space_group": "I4/mmm", "property": "electric field gradients and quadrupole couplings", "method": {"name": "r²SCAN", "program": "dft", "known_error": "In our tests on 74 crystals, 83 quadrupole couplings of various elements lay typically 10% from the measured ones, and within 25% four times in five, though small ones can be far off."}, "notes": ["The gradients are for atoms at rest. Vzz is the tensor's principal value of largest size. A coupling is the size of eQVzz/h, for the isotope's tabulated quadrupole moment Q (Stone, IAEA, INDC(NDS)-0833, 2021)."], "caution": "Some of these results are doubtful; see the notes after them.", "values": {"sites": {"Sr": {"Vzz_1e21_V_per_m2": -4.67, "asymmetry": 0.0, "isotope": "87Sr", "quadrupole_coupling_size_MHz": 34.5, "highest_NQR_line_MHz": 5.74}, "Ru": {"Vzz_1e21_V_per_m2": 5.49, "asymmetry": 0.0, "Vzz_axis": "along c", "isotope": "101Ru", "quadrupole_coupling_size_MHz": 61.0, "highest_NQR_line_MHz": 18.3}, "P": {"Vzz_1e21_V_per_m2": -0.39, "asymmetry": 0.0}}}, "structure": {"cell": {"a": 4.029, "c": 11.359}, "sites": [["Sr", "2a", 0, 0, 0], ["Ru", "4d", 0, 0.5, 0.25], ["P", "4e", 0, 0, 0.3496]], "relaxed_in": "r²SCAN", "starting_structure": "a calculated one from the Materials Project"}, "ground_state": {"method": "r²SCAN", "program": "dft", "energy_above_hull_meV_per_atom": 0, "magnetic_order": "none"}, "notes_on_the_results": {"notes": ["By Löwdin's projections, Ru's d orbitals hold 7.52 electrons, and dxy + dx²−y² − (dxz + dyz)/2 − dz² is −0.26, with z along the axis of Vzz. These counts move charge from anions to cations, so they compare only between sites with like neighbours, and to about 0.03 electron. A positive imbalance makes Vzz more positive, but uneven p orbitals, which aren't counted, often outweigh it.", "At Sr and P, a coarser mesh of k-points may change the gradient by up to a quarter, or by 0.04 × 10²¹ V/m² where it is small."]}, "run_times": {"this_property": ["r²SCAN single point with electric field gradients, 2 runs (5 atoms): 10 s (2,048 k-points) and 21 s (4,000 k-points) on 4 vCPUs.", "r²SCAN single point (5 atoms, 864 k-points): 9 s on 4 vCPUs (Intel Xeon).", "Together these used 2.7 vCPU-minutes."]}}